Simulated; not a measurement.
{"formula": "C16H12BrNO2", "space_group": "P-1", "property": "refractive index and optical absorption", "method": {"name": "r²SCAN+rVV10 by independent particles, moved to HSE06's gap, without excitons, local fields, phonons or spin–orbit coupling", "program": "dft", "known_error": "In our tests on three crystals of molecules or rare-gas atoms the refractive index was 6 to 9% too high, partly because their relaxed cells are denser than the measured ones."}, "notes": ["Local fields, which are strong in a molecule or a molecular ion, would lower the index most along its bonds, and can halve the birefringence, though they hardly changed a carbonate's.", "The onsets rest on HSE06's gap, which is too narrow in such crystals, and leave out excitons, which lower a real edge and so take back much of that error, or reverse it. In our two tests, that gap lay 0.3 and 0.4 eV above the measured edge of absorption.", "Coordinates of k are in the reciprocal axes of the conventional cell.", "The remaining notes are on the crystal's structure and ground state.", "In a crystal of molecules, the gap in r²SCAN+rVV10 was typically 35 to 45% narrower than by G₀W₀ in our tests."], "values": {"refractive_index_at_long_wavelengths": 1.85, "electronic_permittivity": 3.41, "refractive_index_at_589_nm": 1.91, "refractive_index_at_589_nm_by_polarisation": {"at 45° from b": 1.67, "at 28° from a": 1.88, "at 45° from c": 2.16}, "birefringence_at_long_wavelengths": 0.405, "birefringence_at_589_nm": 0.496, "abbe_number": 15, "onset_of_direct_absorption_at_1_per_μm_eV": 3.79, "onset_above_band_gap_eV": 0.05, "onset_of_direct_absorption_at_10_per_μm_eV": 3.79, "direct_absorption_at_589_nm_per_μm": 0, "efficiency_of_an_ideal_solar_cell_0.5_μm_thick_by_direct_absorption_percent": 0.3}, "structure": {"cell": {"a": 5.413, "b": 10.036, "c": 12.123, "alpha": 88.14, "beta": 82.52, "gamma": 76.53}, "sites": [["C", "2i", 0.0183, 0.5024, 0.3168], ["C", "2i", 0.0758, 0.2257, 0.0988], ["C", "2i", 0.0504, 0.3818, 0.3866], ["C", "2i", 0.047, 0.7336, 0.0847], ["C", "2i", 0.103, 0.2869, 0.9953], ["C", "2i", 0.0966, 0.1472, 0.521], ["C", "2i", 0.1002, 0.8563, 0.8757], ["C", "2i", 0.1346, 0.7556, 0.472], ["C", "2i", 0.1545, 0.5467, 0.2273], ["C", "2i", 0.1578, 0.6394, 0.5387], ["C", "2i", 0.12, 0.9246, 0.7642], ["C", "2i", 0.2197, 0.2984, 0.74], ["C", "2i", 0.226, 0.8129, 0.0611], ["C", "2i", 0.2508, 0.8736, 0.9566], ["C", "2i", 0.2827, 0.2831, 0.3807], ["C", "2i", 0.3039, 0.167, 0.447], ["H", "2i", -0.0583, -0.0002, 0.7546], ["H", "2i", 0.1142, 0.0565, 0.5729], ["H", "2i", 0.1942, 0.2406, 0.1609], ["H", "2i", 0.1475, 0.8502, 0.6971], ["H", "2i", 0.2418, 0.3493, 0.9758], ["H", "2i", 0.2972, 0.7699, 0.4142], ["H", "2i", 0.3434, 0.827, 0.1238], ["H", "2i", 0.3382, 0.5645, 0.5337], ["H", "2i", 0.2753, 0.978, 0.7535], ["H", "2i", 0.3877, 0.9374, 0.9381], ["H", "2i", 0.4473, 0.2974, 0.3249], ["H", "2i", 0.485, 0.0921, 0.441], ["O", "2i", 0.2118, 0.4003, 0.6623], ["O", "2i", 0.4012, 0.2025, 0.7437], ["N", "2i", 0.0101, 0.6712, 0.1916], ["Br", "2i", 0.4767, 0.4692, 0.1547]], "relaxed_in": "r²SCAN+rVV10", "starting_structure": "a measured one from the Crystallography Open Database"}, "ground_state": {"method": "r²SCAN+rVV10", "program": "dft", "energy_above_hull_meV_per_atom": 256, "magnetic_order": "none"}, "notes_on_the_results": {"notes": ["Every transition is moved up by 0.72 eV, which makes the least direct gap 3.79 eV, as in HSE06. The band gap in HSE06 is 3.74 eV, and without phonons nothing is absorbed between the two.", "The transition across r²SCAN+rVV10's least direct gap, at the zone-boundary point k = (0.5, 0.5, 0.5), is allowed: its Kane energy 2|p|²/m is 1.74 eV, as a mean over polarisations.", "Some polarisation reaches 1 per μm at 3.79 eV, and at 4.32 eV all of them do, a spread of 0.54 eV. The first polarisation lies at 44° from c and the last at 41° from c, 84° apart.", "Up to 11 eV, the mean ε₂, smoothed by 0.1 eV, has peaks of 4.1 at 4.0 eV, 6.1 at 6.0 eV, 0.85 at 7.8 eV and 2.0 at 9.8 eV.", "The remaining notes are on the crystal's structure and ground state.", "Its volume ends 9% smaller than in the measured structure from which it began. The calculation leaves out thermal and zero-point expansion."]}, "run_times": {"this_property": ["HSE06 single point with band energies (64 atoms, 12 k-points, bands at 7 k-points): 47 s on 32 vCPUs (Intel Xeon).", "r²SCAN+rVV10 single point with independent-particle optics (64 atoms, 30 k-points, 254 bands, k·p interpolation between the k-points): 74 s on 16 vCPUs (Intel Xeon).", "r²SCAN+rVV10 single point with independent-particle optics (64 atoms, 30 k-points, 1 k-point for the optics, 90 empty bands): 48 s on 16 vCPUs (Intel Xeon).", "Together these used 58 vCPU-minutes."]}}